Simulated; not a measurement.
{"formula": "Ba3In4O9", "space_group": "R32", "property": "orbital make-up of the electronic states", "method": {"name": "r²SCAN, with Löwdin's projections of the states", "program": "our DFT code", "known_error": "In our tests on 61 crystals, our DFT code and VASP agreed within 0.05 eV on a centre and 1 point on a share nine times in ten, but another choice of orbitals often changes a share by 10 to 60% of itself, and typically moves a centre by 0.1 eV, or by 0.3 for an early metal's d and 0.7 for a metal's p."}, "notes": ["Our DFT code projects the states on free atoms' orbitals, made orthogonal by Löwdin's method, and our own script averages over energy, so counts and shares are approximate.", "A shell's centre is the mean energy of the middle 80% of its filled states, over all its element's atoms, and its marks are the means around their 10% and 90% points. Its count includes its share of the bonds, so a formally empty shell has one too.", "What a shell has below the lowest energy that is counted, as in the 2s bands of N, O and F, is left out, so its count can be short.", "Energies are from the valence-band top, and states are counted down to −12 eV, or −17 for Ba 5p and In 5s. A shell may have gaps between its marks, so its centre is a mean and needn't be a level. Weight in a distant band can pull a mark far out, and the centre too.", "The shares of the highest filled and the lowest empty state are means over any states that are degenerate with them. Those within 0.3 eV can differ, since a flatter band nearby can outweigh that state.", "The empty d shell of Ba is projected on for the shares, and not for the counts.", "The d shell of Ba is wide enough to take in part of the neighbours' states, so its weight in the filled states can be too high.", "These states are calculated without spin–orbit coupling, which would split Ba 5p and In 5p.", "The remaining notes are on the crystal's structure and ground state.", "The gap of an oxide of Zn, Cd, In or tetravalent Sn in r²SCAN is often half the real one."], "caution": "Some of these results are doubtful; see the notes after them.", "structure": {"cell": {"a": 5.911, "c": 24.474}, "sites": [["Ba", "3a", 0, 0, 0], ["Ba", "6c", 0, 0, 0.4196], ["In", "6c", 0, 0, 0.1593], ["In", "6c", 0, 0, 0.2822], ["O", "9d", 0.4592, 0, 0], ["O", "18f", 0.0131, 0.5404, 0.4434]], "relaxed_in": "r²SCAN", "starting_structure": "a calculated one, made by putting other elements into a structure from the Materials Project or the Crystallography Open Database and relaxing it with the learned potential PET-OMat"}, "values": {"filled_shells": {"Ba 5p": {"electrons_per_atom": 5.9, "centre_eV": -10.88, "lower_mark_eV": -11.3, "upper_mark_eV": -10.3}, "In 5s": {"electrons_per_atom": 0.6, "centre_eV": -4.71, "lower_mark_eV": -5.8, "upper_mark_eV": -3.0}, "In 5p": {"electrons_per_atom": 0.8, "centre_eV": -2.77, "lower_mark_eV": -5.7, "upper_mark_eV": -1.3}, "O 2p": {"electrons_per_atom": 5.1, "centre_eV": -1.52, "lower_mark_eV": -4.0, "upper_mark_eV": -0.3}}, "shares_within_0.3_eV_of_the_valence_band_top_percent": {"O 2p": 94, "Ba 5d": 1, "the rest": 4}, "shares_within_0.3_eV_of_the_conduction_band_bottom_percent": {"In 5s": 31, "O 2p": 12, "Ba 5d": 2, "In 5p": 2, "the rest": 53}, "shares_of_the_highest_filled_state_percent": {"O 2p": 95, "Ba 5d": 1, "the rest": 4}, "shares_of_the_lowest_empty_state_percent": {"In 5s": 32, "O 2p": 8, "Ba 5d": 1, "In 5p": 1, "the rest": 57}}, "ground_state": {"method": "r²SCAN", "program": "our DFT code", "energy_above_hull_meV_per_atom": 18, "magnetic_order": "none"}, "notes_on_the_results": {"notes": ["The highest energy at which Ba 5p holds most of the states is −10.59 eV, and the next band begins 4.35 eV above that.", "The rest of the states lies in shells that aren't named, such as most elements' outer s, or in no orbital, as between the atoms. At the conduction-band bottom it is so large that the named shells are a poor description. Most metals' empty p shells aren't projected on, so their neighbours' counts and shares take in part of that weight."]}, "run_times": {"this_property": ["Our DFT code, r²SCAN single point with density of states, 2 runs (16 atoms, 5×5×5 k-mesh, 11×11×11 k-mesh for the density of states): 29 s each on 16 vCPUs (AMD EPYC).", "Of these, the runs added for the analysis of the shells used 7.7 vCPU-minutes.", "Of these, the runs added for the analysis of the band edges used 7.7 vCPU-minutes."]}}